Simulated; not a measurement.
{"formula": "PbS", "space_group": "Pnma", "property": "phonon-limited carrier mobility", "of": {"carriers": "holes"}, "method": {"name": "Iterated Boltzmann equation with all phonons and electron–phonon matrix elements in PBEsol at the structure given, dipoles and quadrupoles included, on bands that our own script fitted to HSE06's, with spin–orbit coupling in the bands but not in the permittivities", "program": "ABINIT 10.8.3, and our DFT code for HSE06's bands", "known_error": "It leaves out defects, dopants and two-phonon scattering, and in our tests on ten mobilities it gave 0.7 to 3.2 times the measured value, and typically 1.7 times. None of those ten was across layers, where GaSe's electrons got 5 to 6.5 times their measured mobility."}, "notes": ["The conductivity mass is the harmonic mean over three axes.", "Values without an axis are means over directions.", "Spin–orbit coupling, which the permittivities lack, can bring the bands' edges up to about 1 eV closer with so heavy an element, so the electronic permittivity may be too low.", "The acoustic phonons' share is that of the resistivity's mean over directions, on the coarser mesh of wavevectors.", "The remaining notes are on the crystal's structure and ground state.", "Without spin–orbit coupling, the gap in r²SCAN+rVV10 of a compound of Pb, Bi or Po can be far wider than the real one, as it is in PbTe and Bi₂Te₃.", "With spin–orbit coupling a gap in r²SCAN+rVV10 is usually too narrow, so it needn't be nearer the real one than the gap without."], "caution": "Some of these results are doubtful; see the notes after them.", "structure": {"cell": {"a": 11.773, "b": 4.202, "c": 4.236}, "sites": [["Pb", "4c", 0.1253, 0.25, 0.1369], ["S", "4c", 0.3566, 0.25, 0.0792]], "relaxed_in": "r²SCAN+rVV10", "starting_structure": "a calculated one from the Materials Project"}, "values": {"drift_mobility_300K_cm2_per_V_s": 120, "drift_mobility_by_axis_300K_cm2_per_V_s": {"a": 56, "b": 150, "c": 160}, "weighted_mobility_300K_cm2_per_V_s": 64, "diffusion_coefficient_300K_cm2_per_s": 3.1, "momentum_relaxation_time_300K_fs": 25, "acoustic_branches_share_of_resistance_to_nearest_5_percent": 0, "conductivity_mass_300K_in_electron_masses": 0.36, "conductivity_mass_by_axis_300K_in_electron_masses": {"a": 1.2, "b": 0.26, "c": 0.27}, "density_of_states_mass_of_all_valleys_300K_in_electron_masses": 0.65, "effective_density_of_states_300K_1e19_per_cm3": 1.3, "modelled_seebeck_coefficient_at_1e18_per_cm3_300K_microvolt_per_K": 410, "modelled_highest_power_factor_300K_microwatt_per_cm_K2": 9.4, "electronic_permittivity": 11.9, "static_permittivity": 50.5, "highest_phonon_energy_meV": 31}, "ground_state": {"method": "r²SCAN+rVV10", "program": "our DFT code", "energy_above_hull_meV_per_atom": 14, "magnetic_order": "none"}, "notes_on_the_results": {"notes": ["Of the holes, 97% lie in two valleys near k = (0, 0, 0.4) in the cell's reciprocal vectors and 3% in two valleys near k = (0, 0.37, 0) in the cell's reciprocal vectors (73 meV further from the gap). HSE06 can misplace one valley against another by 0.1 eV, which could change the mobility severalfold. The valleys' places and number are PBEsol's.", "The permittivities are PBEsol's, with its gap widened by 0.66 eV, as much as HSE06 widens it between PBEsol's edges. 1/ε∞ − 1/ε₀, together with the polar phonons' energy, sets how strongly those of long wavelength scatter. At shorter wavelengths the scattering keeps more of PBEsol's own screening.", "The Seebeck coefficient and the power factor are from a model with these carriers alone, in which the conductivity is a power of the energy, fitted to the Boltzmann equation's solution. The power factor is the highest within the doping that the model covers, at about 2 × 10¹⁹ per cm³. The model leaves out scattering by dopants, screening by their carriers, and phonon drag. In our tests on 19 samples of seven crystals, within the doping that it covers, it gave 0.3 to 1.4 times the measured Seebeck coefficients, and typically 0.8 times. It gave 1.2 to 6 times four measured power factors. With a third as many wavevectors the power factor is 12% higher.", "With PBEsol's own bands (conductivity mass 0.34 mₑ) and electronic permittivity (14.3), the mobility would be about 1.2 times as high. With a third as many wavevectors for the carriers, the mobility is 14% higher, so a finer mesh would probably lower it further. That is for the mean. The coarser mesh gives 57 along a, 170 along b and 190 along c.", "The phonon that bends the layers is hard to interpolate, and its speed wasn't corrected, so the scattering by it may be wrong.", "So large a static permittivity rests on soft harmonic phonons, in a functional that didn't relax the structure, and may be far off. Seven such crystals got 0.5 to 4.7 times their measured values, and typically 1.2 times.", "The remaining notes are on the crystal's structure and ground state.", "Started from a learned potential's guess instead, DFT relaxes the crystal into another form, with space group Fm-3m and 26.22 Å³ per atom, which is 14 meV per atom lower.", "The crystal lies 14 meV per atom above another structure of this formula, a measured one (COD 9013402) in space group Fm-3m."]}, "run_times": {"this_property": ["ABINIT, PBEsol search for band valleys with its ground state (8 atoms, bands with spin–orbit coupling): 24 min on 32 vCPUs (Intel Xeon).", "ABINIT, PBEsol DFPT electron–phonon coupling with its ground state and iterative Boltzmann mobilities (8 atoms, 32-point q-mesh, k-meshes up to 8×58×56 near the band edge, bands with spin–orbit coupling): 2.1 h on 60 vCPUs (AMD EPYC)."]}}